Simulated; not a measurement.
{"formula": "Fe6Pd12N", "space_group": "R-3m", "property": "electric field gradients and quadrupole couplings", "method": {"name": "r²SCAN", "program": "dft", "known_error": "In our tests on 74 crystals, none a known magnet or with a U, 83 quadrupole couplings lay typically 10% from the measured ones, but small ones can be far off, and in four salts with nearly degenerate d orbitals Fe's Mössbauer splittings were mostly 1.6 to 3 times too large."}, "notes": ["The gradients are those of the magnetic state, whose order, uneven filling of the orbitals or slight distortion can give a site a gradient or an asymmetry that the structure's symmetry forbids.", "The remaining notes are on the crystal's structure and ground state.", "r²SCAN can give a metal moments that are too large, or that the real one lacks, and can choose the wrong order."], "caution": "Some of these results are doubtful; see the notes after them.", "structure": {"cell": {"a": 8.175, "c": 13.553}, "sites": [["Fe", "18h", 0.1141, 0.8859, 0.0914], ["Pd", "18h", 0.1119, 0.8881, 0.4178], ["Pd", "18h", 0.1148, 0.8852, 0.7492], ["N", "3a", 0, 0, 0]], "relaxed_in": "r²SCAN", "starting_structure": "a calculated one from the Alexandria database"}, "values": {"sites": null}, "ground_state": {"method": "r²SCAN", "program": "dft", "energy_above_hull_meV_per_atom": 47, "magnetic_order": "ferromagnetic"}, "notes_on_the_results": {"notes": ["The gradients are for atoms at rest. Vzz is the tensor's principal value of largest size, in 10²¹ V/m², and η its asymmetry. C_Q is the size of eQVzz/h, for ¹⁴N, which has spin 1 and Q = +20.44 mb (Stone, IAEA, INDC(NDS)-0833, 2021). A site's number counts its element's sites in the structure's order. None is given as a value, since a gradient at N didn't settle.", "The gradient at N didn't settle, since its Vzz of about +0.09 changes by 0.08 on a coarser mesh of k-points.", "Vzz at other sites: Fe −3.69, Pd1 −3.13 (with η = 0.85, so of unsure sign), Pd2 +4.88. Vzz at Pd is unsure, since it's what is left of large parts that cancel, on which our codes have disagreed.", "At another element's site that isn't called unsure, a coarser mesh of k-points may change the gradient by up to a quarter, or by 0.04 × 10²¹ V/m² where it is small."]}, "run_times": {"this_property": ["r²SCAN single point with electric field gradients, 2 runs (19 atoms, spin-polarised): 93 s (400 k-points) and 2.4 min (704 k-points) on 16 vCPUs (Intel Xeon)."]}}